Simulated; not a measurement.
{"formula": "Ca2CrHfO6", "space_group": "P2_1/c", "property": "relaxed structure and formation energy", "method": {"name": "r²SCAN+U (U = 1 eV on Cr)", "program": "dft", "known_error": "On oxides and halides with a U in our tests, it missed measured formation enthalpies by 0.03 eV per atom and volumes by 1% on average. Its competing phases and elements may have used one too. Put on one zero, their energies agreed within 0.13 meV per atom in nine of ten, but about one magnetic run in fifty ended in another state."}, "notes": ["A learned potential took the relaxation's first steps, and DFT finished it. No distortion of lower symmetry was looked for, except any that an order of spins or orbitals brings, so the crystal may be unstable against one.", "The values with spin–orbit coupling rest on a further run, with no atom moved and the spins started along c. All the others leave it out.", "The hull is built from a list of measured and predicted phases of these elements, in the same method. Most of those were relaxed by a learned potential and then loosely by DFT, which in a few left the potential's cell as it was.", "The energies of the metals with a U, and of O₂, F₂ and Cl₂, each have a shift that is fitted to measured formation enthalpies.", "A label such as O1 counts that element's sites, in the structure's order.", "The formation energy is relative to fcc Ca, Cr's fitted energy, hcp Hf and O₂'s fitted energy.", "Our list of phases has no other structure of this formula, so none was compared.", "r²SCAN+U can choose the wrong magnetic order, or give one to a crystal that really has none."], "caution": "Some of these results are doubtful; see the notes after them.", "values": {"formation_energy_eV_per_atom": -3.172, "energy_above_hull_meV_per_atom": 42, "band_gap_eV": 0.76, "gap_is_direct": false, "least_direct_gap_eV": 0.83, "density_g_per_cm3": 5.82, "volume_Å3_per_atom": 11.6, "magnetic_order": "ferromagnetic", "kind_of_order_is_decided_in_this_method": true, "net_moment_μB_per_formula_unit": 2.0, "formation_energy_with_spin_orbit_eV_per_atom": -3.171, "band_gap_with_spin_orbit_eV": 0.76, "dimensions_of_bonding": 3, "is_polar": false, "nearest_neighbours_Å": {"Cr–O": 1.9, "Hf–O": 2.05, "Ca–O": 2.35}, "neighbours": {"Ca": "8 O at 2.35 to 2.73 Å [2 more O at 3.14 to 3.23 Å]", "Cr": "6 O (2 at 1.90, 2 at 1.91 and 2 at 1.97 Å) [CrO₆ octahedron]", "Hf": "6 O (2 at 2.05, 2 at 2.07 and 2 at 2.09 Å) [HfO₆ octahedron]", "O1": "1 Cr at 1.97 Å, 1 Hf at 2.05 Å (Cr–O–Hf 151°) and 3 Ca (1 at 2.36, 1 at 2.57 and 1 at 2.71 Å)", "O2": "1 Cr at 1.91 Å, 1 Hf at 2.09 Å (Cr–O–Hf 153°) and 3 Ca (1 at 2.37, 1 at 2.58 and 1 at 2.73 Å)", "O3": "1 Cr at 1.90 Å, 1 Hf at 2.07 Å (Cr–O–Hf 151°) and 2 Ca at 2.35 and 2.44 Å"}, "shortest_distances_of_other_pairs_Å": {"Ca–Cr": 3.17, "Ca–Hf": 3.18, "Ca–Ca": 3.8, "Cr–Hf": 3.84}, "lowest_mixture_of_other_formulas": [{"formula": "CaHfO3", "space_group": "Pnma", "share_of_atoms": 0.5, "formation_energy_eV_per_atom": -3.742, "structure_is_from": "the Materials Project"}, {"formula": "CaCr2O4", "space_group": "Pnma", "share_of_atoms": 0.233, "formation_energy_eV_per_atom": -2.708, "structure_is_from": "the Materials Project"}, {"formula": "CaCrO4", "space_group": "I4_1/amd", "share_of_atoms": 0.2, "formation_energy_eV_per_atom": -2.456, "structure_is_from": "the Materials Project"}, {"formula": "CaO", "space_group": "Fm-3m", "share_of_atoms": 0.067, "formation_energy_eV_per_atom": -3.293, "structure_is_from": "the Materials Project"}], "energy_above_that_mixture_meV_per_atom": 42}, "structure": {"cell": {"a": 5.425, "b": 5.566, "c": 9.377, "beta": 125}, "sites": [["Ca", "4e", 0.237, 0.0467, 0.7489], ["Cr", "2a", 0, 0, 0], ["Hf", "2d", 0.5, 0, 0.5], ["O", "4e", 0.1528, 0.2133, 0.4521], ["O", "4e", 0.2375, 0.6982, 0.4563], ["O", "4e", 0.3243, 0.0249, 0.2382]], "relaxed_in": "r²SCAN+U (U = 1 eV on Cr)", "before_relaxation": {"source": "a calculated one from the Alexandria database", "space_group": "P2_1/c", "cell": {"a": 5.478, "b": 5.594, "c": 9.517, "beta": 125.01}, "sites": [["Ca", "4e", 0.2381, 0.0449, 0.7497], ["Cr", "2a", 0, 0, 0], ["Hf", "2d", 0.5, 0, 0.5], ["O", "4e", 0.151, 0.2162, 0.455], ["O", "4e", 0.2394, 0.7027, 0.4528], ["O", "4e", 0.3279, 0.0257, 0.2414]]}}, "notes_on_the_results": {"notes": ["Through its 8 O, Ca shares faces with 1 Cr and 1 Hf, edges with 4 Ca, 2 Cr and 2 Hf, and corners with 6 Ca, 1 Cr and 1 Hf. Through its 6 O, Cr shares faces with 2 Ca, edges with 4 Ca, and corners with 2 Ca and 6 Hf. Through its 6 O, Hf shares faces with 2 Ca, edges with 4 Ca, and corners with 2 Ca and 6 Cr.", "Occupations of the d shells' natural orbitals, out of 1 for each spin, with U = 1 eV on Cr: Cr, majority 0.98, 0.97, 0.42, 0.36, 0.35 and minority 0.33, 0.31, 0.20, 0.15, 0.14.", "The electrons with a U may settle in several states, and this is the lowest that a search found in this cell.", "The band gap is indirect, from the zone-boundary point k = (0.5, 0, 0) to Γ. Both edges of the gap belong to the majority spin. The least direct gap within one spin lies at the zone-boundary point k = (0.5, 0, 0). Here k is in the reciprocal axes of the conventional cell.", "In our tests on oxides of tetravalent or pentavalent Cr, so narrow a gap in r²SCAN with a U was typically a quarter of HSE06's. So it may be several times too narrow, though the only one that we could set against measurement was too wide."]}, "run_times": {"relaxation_and_ground_state": ["The learned potential PET-OMat, first guess at the structure, which DFT may not use (20 atoms): 11 s on 4 vCPUs (AMD EPYC).", "r²SCAN+U single point, 7 runs (20 atoms): from 12 s (24 k-points, spin-polarised, light settings) to 44 s (36 k-points, spin-polarised) on 4 vCPUs (AMD EPYC), summing to 3.0 min.", "r²SCAN+U single point, 19 runs (spin-polarised): from 13 s (20 atoms, 96 k-points, light settings) to 3.0 min (80 atoms, 48 k-points) on 16 vCPUs (AMD EPYC), summing to 18 min.", "r²SCAN+U search for the lowest filling of the orbitals, 2 runs (20 atoms, 12 k-points, spin-polarised, light settings): 16 s to 5.7 min each on 4 vCPUs (AMD EPYC).", "r²SCAN+U relaxation, 2 runs (spin-polarised): 37 s (20 atoms, 90 k-points, 6 steps) and 71 s (40 atoms, 48 k-points, 4 steps) on 16 vCPUs (AMD EPYC).", "r²SCAN+U single point with band energies, 3 runs (20 atoms, spin-polarised): from 18 s (60 k-points, bands at 16 k-points) to 54 s (192 k-points, bands at 164 k-points) on 16 vCPUs (AMD EPYC), summing to 1.8 min.", "r²SCAN+U+SOC single point with band energies (20 atoms, 60 k-points, bands at 16 k-points): 2.2 min on 16 vCPUs (AMD EPYC).", "Together these used 7.0 vCPU-hours."]}}